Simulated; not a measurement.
{"property": "adsorption energy", "adsorbate": "ZnEt2", "adsorbate_name": "diethylzinc", "adsorbate_formula": "C4H10Zn", "surface": "θ-TaN(0001), with a full layer of NH in the places of the next N", "series": ["Adsorption of ZnEt2 on NHx-ended nitrides, changing the nitride"], "definition": "The energy of the slab with one adsorbate, less those of the relaxed clean slab and the free adsorbate, so that a negative one means binding. It has no zero-point, thermal or spin–orbit term.", "method": "Plane-wave PAW DFT, with a dipole correction and Gaussian smearing of 0.2 eV, extrapolated to none. r²SCAN+rVV10 relaxed the slabs at a cutoff of 570 eV with a shifted 2×2 mesh, and their energies are single points with a shifted 3×3 mesh. rev-vdW-DF2 and vdW-DF2 each relaxed the lowest structure and its references again, with no search of its own (so a looser form may be lower in it) and with the slab scaled to its own lattice, at 510 eV (570 for vdW-DF2). The free adsorbate is in a box, at Γ with 0.01 eV of smearing, relaxed from a conformer that the learned potential OrbMol chose. The DFT code's cutoffs are the middle of a smooth edge, and its single points have its search for lower electronic states. The slab's runs have no spin.", "slab": "The slab was cut from the bulk crystal, with 7 atomic layers, and Ta outermost on both sides. The lowest 3 are held at the bulk's places. Its cell has 48 Ta, 48 N and 12 H, and one adsorbate on one side, which is 1.12 per nm².", "search": "The learned potential PET-MAD with D3 and another learned potential proposed poses from 240 starts and 48 further moves. DFT took a few steps in 10 trials, and went on to relax 4. The search was for the whole molecule, and didn't look for its reactions, whose products may lie much lower. Starts were put in contact, so a barrier may lie between the gas and a structure here.", "known_errors": "This sort of face wasn't checked against measurements. On others r²SCAN+rVV10 mostly bound small adsorbates too strongly, with mean errors of 23% for atoms, radicals and CO on bare metals, 31% for other molecules there and 41% on bare conducting compounds. Against the RPA on its own structures, on Cu, Ru, Mo and TiN, r²SCAN+rVV10 bound molecules more strongly by 0.42 eV on average (44%, in 38 cases), and atoms and radicals by 0.45 eV (12%, in 17). rev-vdW-DF2 did so by 21% and 13%. In 70 random cases, two searches that were at least as thorough as this one differed by over 0.05 eV in five (by up to 1.2 eV, or about 50%), and in a sixth only one of them found a minimum with the molecule whole. So a lower structure is missed in a few per cent or more. In 25 cases, 1.3 to 2 times the area moved the energy by 0.02 eV on average (1%), and 0.19 at most. On ten metallic faces two more held layers moved CO's and O's energies by 0.06 eV on average (2%), and by 0.13 at most.", "notes": ["θ-TaN has the structure of WC, and isn't the usual hexagonal phase, ε. Barrier films are mostly cubic or amorphous. The full, ordered layer is an idealised ending."], "adsorption_energy_eV": {"r²SCAN+rVV10": -0.63, "rev-vdW-DF2": -0.52, "vdW-DF2": -0.54}, "agreement": "The 3 functionals agree on the sign. They span 0.11 eV, or 17% of r²SCAN+rVV10's value.", "log10_of_the_desorption_rate_per_s": {"about": "Only an estimate, which takes the binding energy for the barrier. Its prefactor of 1e16 per second is assumed, and could be off by two or three powers of ten. Each 0.1 eV of error in the energy is about another, and r²SCAN+rVV10 mostly binds too strongly, so the true rate is probably higher, and may lie outside the range. A reaction may come first.", "150 °C": {"r²SCAN+rVV10": 8, "range_over_the_functionals": [8, 10]}, "300 °C": {"r²SCAN+rVV10": 10, "range_over_the_functionals": [10, 11]}}, "in_r²SCAN+rVV10": {"geometry": {"about": "A bond here is a distance within 0.4 Å of the sum of two covalent radii, or 0.3 Å with H.", "binding": "No atom of it is within bonding distance of the surface, and it has no ordinary hydrogen bond.", "pair_that_comes_nearest_to_a_bond_ang": {"adsorbate Zn to surface H": 2.65}, "height_of_its_lowest_Zn_over_the_outermost_N_ang": 3.2, "largest_move_in_the_slab_but_for_H_ang": {"Ta": 0.01}, "shortest_distance_to_its_periodic_images_ang": 3.23}, "parts_of_the_energy_eV": {"straining_the_slab": 0.01, "straining_the_adsorbate": 0.01, "between_its_periodic_images_without_the_slab": -0.01, "joining_the_two_in_those_shapes": -0.64}, "rVV10's_term_within_the_whole_eV": -0.44, "bader_charges_e": {"net_on_the_adsorbate's_atoms": -0.01}, "dipole_of_the_free_adsorbate_debye": 0.04, "work_function_clean_and_covered_eV": [2.97, 3.06], "other_relaxed_structures": [{"binding": "No atom of it is within bonding distance of the surface, and it has no ordinary hydrogen bond.", "energy_from_the_same_zero_eV": -0.6}], "structure": {"about": "In Å, from the slab's nearest atom, with z along the outward normal.", "cell_ang": [[10.15, 0.0, 0.0], [-5.075, 8.79, 0.0], [0.0, 0.0, 35.0]], "adsorbate": ["Zn -3.83 -0.65 2.19", "C -1.13 -1.75 2.37", "C -1.91 -0.44 2.24", "H -0.05 -1.60 2.32", "H -1.33 -2.25 3.32", "H -1.39 -2.46 1.58", "H -1.61 0.09 1.33", "H -1.66 0.23 3.07", "C -6.52 0.47 2.36", "C -5.76 -0.86 2.28", "H -6.26 1.14 1.54", "H -7.61 0.33 2.33", "H -6.29 1.01 3.29", "H -6.00 -1.49 3.14", "H -6.08 -1.42 1.39"], "nearest_atoms_of_the_slab": ["H 0.00 0.00 0.00", "H -7.68 1.47 0.00", "H -7.69 -1.45 0.00", "H -0.01 -2.92 0.00", "H -2.58 1.51 0.00", "H -2.54 -1.46 0.00", "H -5.16 0.01 0.00", "H -5.12 -2.94 0.01", "H -5.12 2.95 0.01", "H -2.58 -4.40 0.00", "N -0.04 0.00 -1.01", "N -7.66 -1.46 -1.01", "N -2.58 1.47 -1.01", "N -7.66 1.47 -1.01", "N -5.12 0.01 -1.01", "N -0.04 -2.92 -1.01", "N -2.58 -1.47 -1.01", "N -5.12 -2.93 -1.01", "N -5.12 2.94 -1.01", "N -2.58 -4.39 -1.01", "H -0.04 2.94 0.00", "H -7.66 -4.38 0.00", "Ta -5.97 -1.47 -2.24", "Ta -5.97 1.47 -2.24", "Ta -0.89 1.46 -2.24"]}}, "as_the_other_functionals_relaxed_it": {"rev-vdW-DF2": {"lattice_longer_by_percent": 0.3, "distance_from_its_Zn_to_H_ang": 2.77}, "vdW-DF2": {"lattice_longer_by_percent": 2.7, "distance_from_its_Zn_to_H_ang": 2.9}}, "orbital_levels_from_the_vacuum_eV": {"about": "An empty level within 1.2 eV of the vacuum is left out.", "r²SCAN+rVV10": {"free_adsorbate": {"highest_filled": -5.64}}}, "runs_below": "They are those on the slab with its adsorbate, and any that ran out of memory. The references' had like inputs, and are left out with their warnings. The first steps were stopped after six on purpose, which the DFT code can call a failure.", "run_times": ["run in the DFT code that needed more memory, 3 runs: 34 to 1,764 s each on 8 vCPUs (AMD EPYC, Intel Xeon).", "relaxations with a learned potential, and not DFT (123 atoms): 48 s on one shared H100.", "search for poses with the learned potential PET-MAD-S 1.6.0 and D3 (123 atoms): 2,036 s on 16 vCPUs (AMD EPYC).", "r²SCAN+rVV10 first steps from several poses in the DFT code, 3 runs (123 atoms): 1,116 to 2,222 s each on 8 vCPUs (AMD EPYC).", "r²SCAN+rVV10 relaxation, 4 runs (123 atoms): 172 to 286 s each on 8 vCPUs (AMD EPYC, Intel Xeon).", "r²SCAN+rVV10 single point (123 atoms): 843 s on 16 vCPUs (AMD EPYC).", "r²SCAN+rVV10 single point, 3 runs (123 atoms): 1,224 to 1,335 s each on 8 vCPUs (AMD EPYC).", "rev-vdW-DF2 relaxation (123 atoms): 453 s on 8 vCPUs (Intel Xeon).", "rev-vdW-DF2 single point (123 atoms): 306 s on 8 vCPUs (AMD EPYC).", "vdW-DF2 relaxation (123 atoms): 885 s on 8 vCPUs (AMD EPYC).", "vdW-DF2 single point (123 atoms): 209 s on 16 vCPUs (AMD EPYC)."]}